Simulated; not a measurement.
{"formula": "Zn2SnO4", "space_group": "Cmmm", "property": "point defect", "of": {"defect": "Sn on Zn's site"}, "method": {"name": "DD-RSH-CAM supercell at one k-point, with the atoms held where r²SCAN left them after a search in PBEsol, and corrected for its size", "program": "VASP 6.6.1, with our DFT code for the band gap and the permittivities, and pydefect 0.10.1 for the correction"}, "notes": ["Charges from +2 to 0 were calculated, in a supercell of 63 atoms whose images lie 9.5 Å apart. There, at one mean-value k-point, away from Γ, VASP relaxed twelve defect structures with PBEsol, and then, with r²SCAN, the best at each charge that the defect held. A relaxation stops, often at its first step in the second functional, once it is predicted to gain under 4 meV more in the first or 8 meV in the second, and that gain is counted. One that runs out of steps may have up to 50 meV left. The size correction (after Kumagai and Oba) uses a static permittivity of 9 to 41 by axis.", "VASP then ran DD-RSH-CAM on four of the defect's structures and on the perfect cell, with the atoms held. Those are the states that were stable in r²SCAN or might become so, and the hybrid hasn't tested any other charge. The valence-band top is the perfect cell's highest level, moved by r²SCAN's step from its k-point to the true top, and the gap of 3.7 eV is DD-RSH-CAM's by our DFT code. These values leave out spin–orbit coupling, which hardly changes the ground state's gap. DD-RSH-CAM's share of exact exchange falls from 100% at short range to 23% at long range, which is the inverse of the crystal's electronic permittivity, and is half way between at 0.3 Å.", "The remaining notes are on the crystal's structure and ground state.", "The gap of an oxide of Zn, Cd, In or tetravalent Sn in r²SCAN is often half the real one."], "caution": "Some of these results are doubtful; see the notes after them.", "structure": {"cell": {"a": 5.701, "b": 8.912, "c": 3.222}, "sites": [["Zn", "4i", 0, 0.163, 0], ["Sn", "2c", 0.5, 0, 0.5], ["O", "4g", 0.2533, 0, 0], ["O", "4j", 0, 0.2759, 0.5]], "relaxed_in": "r²SCAN", "starting_structure": "a guess, made by putting other elements into another crystal's structure, and relaxing or resizing it with learned potentials"}, "values": {"stable_charges": null, "transition_levels": null}, "ground_state": {"method": "r²SCAN", "program": "our DFT code", "energy_above_hull_meV_per_atom": 51, "magnetic_order": "none"}, "notes_on_the_results": {"notes": ["Its levels in DD-RSH-CAM aren't settled, since at a charge of +1 a carrier has a wide orbital, which in so small a cell gains up to 0.5 eV too much by exchange with itself.", "Counting from the valence-band top, the study from r²SCAN's energies, in HSE06's gap of 2.5 eV, has (+2/+1) shallow, about 0.049 eV from the conduction-band bottom by a hydrogen-like model; (+1/0) shallow, about 0.012 eV from the conduction-band bottom by a hydrogen-like model.", "These further numbers aren't settled. By DD-RSH-CAM's own states, at +2, +1 and 0, (+2/+1) lies 0.29 eV below the conduction-band bottom. The energy of so spread an electron depends on the cell. At its one k-point, the perfect crystal's lowest empty level lies 0.98 eV above the conduction-band bottom, and the electron gains up to 0.46 eV by exchange with itself.", "The remaining notes are on the crystal's structure and ground state.", "Another structure of this formula, one from the Materials Project in space group Imma, lies 32 meV per atom below the crystal."], "on_the_method": {"known_error": "This sort of defect wasn't checked systematically, but donors' levels deeper than 0.1 eV were 0.4 eV from measured ones on average, and anion vacancies' 0.2 eV."}}, "run_times": {"this_property": ["Our DFT code, r²SCAN DFPT permittivity and Born charges with their ground state (7 atoms, 288 k-points, further k-points of its own for the field's response): 30 s on 16 vCPUs (AMD EPYC).", "Our DFT code, RPA@r²SCAN dielectric matrix at one q-point with its ground state (7 atoms, 9 k-points, 735 empty bands, 150 eV screening cutoff): 10 s on 4 vCPUs (AMD EPYC).", "Our DFT code, DD-RSH-CAM single point (7 atoms, 225 k-points): 27 s on 16 vCPUs (AMD EPYC).", "Our DFT code, DD-RSH-CAM's screened stand-in single point with band energies (7 atoms, 225 k-points, bands at 3 k-points): 54 s on 16 vCPUs (AMD EPYC).", "Our DFT code, r²SCAN single point (7 atoms, 120 k-points): 4 s on 4 vCPUs (AMD EPYC).", "Our DFT code, HSE06 single point with band energies (7 atoms, 225 k-points, bands at 3 k-points): 39 s on 16 vCPUs (AMD EPYC).", "Our DFT code, r²SCAN single point with band energies (7 atoms, 250 k-points, bands at 4 k-points): 6 s on 4 vCPUs (AMD EPYC).", "Our DFT code, r²SCAN DFPT Γ-point phonons, permittivity and Born charges with their ground state (7 atoms, 288 k-points, further k-points of its own for the field's response): 37 s on 16 vCPUs (AMD EPYC).", "pydefect, finite-size charge corrections, 12 runs: 2 to 3 s each on 4 vCPUs (AMD EPYC), summing to 27 s.", "Its runs, timed or not, include those on the perfect crystal, and the semilocal search for the defect's structures."]}}